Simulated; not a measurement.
{"material": "amorphous SiO₂/largely crystalline HfO₂ with an oxide layer of 50% Cs and 50% Te", "family": "dipole layers between amorphous silica and largely crystalline hafnia", "design": {"dopant": "Te", "codopant": "Cs", "share": 50}, "added_cations_1e14_per_cm2": {"Cs": 3.63, "Te": 3.63}, "method": "Learned potentials made this structure. NEP89 quenched the two films, and PET-MAD relaxed them, and then, with every mass set to 25 u, melted the middle of the stack at 5000 K, held it at 3200 K for 4.5 ps, cooled it to 1400 K in 9 ps and then to 100 K, and relaxed it. r²SCAN at 500 eV (PAW, Γ point, dipole correction) then relaxed it for up to 12 steps, towards 0.12 eV/Å. Atoms tagged 0 stayed where the potentials put them, and those tagged 2 moved as one body. The undoped stacks' and crystalline oxides' values were calculated beforehand in the DFT code, with the same PAW files. A threshold shift is the vacuum step of a blank, which is the same stack with a layer of HfO₂, less this stack's.", "check_against_measurements": "This method missed its check: for six elements, differences between mean shifts were 0.32 V off, where 0.25 was allowed and predicting no change gives 0.44. That supports a large change's direction, and not its size. The other quantities are unchecked. No measured shift was compared for Cs. No measured shift was compared for Te.", "limits": "There is no silicon channel, gate metal or fixed charge, and the layer was put at the interface by hand. The potentials have no explicit long-range electrostatics. PET-MAD's energies favour large dipoles more than r²SCAN's do, so it probably exaggerates differences between layers. The slab's free faces can set its gap. The melt's height is fixed by an assumed volume for each oxide, which the added thickness mostly repeats.", "note": "This is one small glass. Its step scatters from glass to glass by 0.6 to 1.2 V, depending on the layer, so only the mean of many is a prediction. A state's shares are as the DFT code divides it among the atoms, and another division would give other shares.", "zero_of_the_shifts": "The blank only adds HfO₂ to HfO₂, which should shift nothing, yet its vacuum step lies 0.26 ± 0.05 V from that of the stack with no layer, for an unknown cause. So the zero of these shifts is unsure by about that much, and those from the blank were mostly more negative than the measured ones.", "threshold_shift_of_all_cells_V": {"mean": -1.445, "standard_error": 0.093, "cells": 127, "mean_from_the_stack_with_no_layer": -1.183}, "r2SCAN": {"vacuum_step_hafnia_less_silica_eV": 0.636, "slab_gap_eV": 2.108, "highest_filled_state_shares": {"Si": 0.0, "O": 0.95, "Hf": 0.05, "Cs": 0.0, "Te": 0.0}, "lowest_empty_state_shares": {"Si": 0.02, "O": 0.42, "Hf": 0.01, "Cs": 0.01, "Te": 0.54}, "threshold_shift_V": -2.549, "largest_force_left_eV_per_angstrom": 0.111, "dopants": {"Cs": {"effective_coordination_number": 5.64, "oxygen_bond_angstrom": 3.046, "share_of_its_oxygens_on_Si": 0.38, "share_of_its_oxygens_on_Hf": 0.52}, "Te": {"effective_coordination_number": 2.91, "oxygen_bond_angstrom": 1.875, "share_of_its_oxygens_on_Si": 0.18, "share_of_its_oxygens_on_Hf": 0.55}}, "Si_O_Si_bridges": 46, "oxygens_on_one_Si": 4, "O_O_bonds": 0}, "structure_from_the_learned_potentials": {"cell_angstrom": [10.5, 10.5, 30.0], "elements": "Si Si O O O O Si Si O Si Si Si O O Si O O O O O Si Si Si O Si Si O O Si Si O Si O O O O O Si Si O O O O O O O O O O O Si O Si O O O Si O O O Si O O O O O O O O Si Si O O O O O O O O Hf Hf O Hf Hf O O Hf O O Hf Hf O O O Hf O O O O O O O Hf O O Hf Hf Hf Hf O O Hf Hf O O O Hf Hf O O O O O O Hf O O Hf Hf O O O O Hf O O Hf O O O Hf O Hf O O O O Cs Te Cs Cs Te Cs O O O O O Te Te O O", "tags": "010100010111011111010101011000001110111100011011101101011010000110011010122222112222222112211212121211111112222112212221112122121212211111221111111111111111111111", "positions_angstrom": [[0.085, 1.847, 6.158], [1.093, 8.211, 9.223], [5.733, 1.923, 8.821], [1.492, 2.487, 11.297], [9.48, 2.924, 5.527], [9.494, 8.159, 6.098], [8.336, 3.964, 6.154], [1.197, 8.925, 12.214], [6.788, 7.422, 5.869], [3.111, 2.528, 11.146], [6.875, 1.792, 9.965], [5.068, 0.22, 11.886], [6.843, 3.628, 5.58], [3.325, 6.782, 11.579], [4.643, 7.659, 11.166], [3.784, 3.617, 12.187], [5.867, 6.781, 11.755], [10.15, 9.43, 12.387], [8.656, 5.58, 6.05], [8.152, 7.624, 12.766], [0.212, 9.227, 6.45], [0.352, 3.657, 11.111], [4.4, 2.756, 8.426], [9.627, 3.457, 12.162], [8.275, 7.118, 6.53], [8.763, 7.399, 9.615], [1.529, 8.991, 10.582], [4.267, 8.167, 5.087], [3.259, 9.254, 5.837], [3.869, 7.798, 8.206], [1.657, 8.867, 5.726], [5.261, 3.991, 5.84], [7.592, 2.401, 13.391], [8.141, 6.201, 10.522], [2.308, 5.413, 13.669], [4.216, 2.88, 5.216], [4.751, 9.128, 11.865], [7.188, 0.856, 13.776], [7.417, 6.392, 11.958], [3.555, 3.169, 9.731], [1.594, 2.156, 5.609], [10.28, 0.24, 5.962], [2.362, 7.375, 8.633], [4.743, 7.878, 9.573], [9.538, 9.817, 17.287], [8.092, 7.309, 8.15], [8.358, 1.588, 9.312], [3.761, 1.085, 11.438], [7.127, 3.109, 10.926], [3.715, 9.208, 7.408], [7.989, 3.481, 12.264], [8.416, 8.785, 10.452], [5.203, 6.975, 5.766], [7.583, 4.987, 12.748], [8.313, 3.641, 7.735], [7.842, 10.249, 12.769], [8.636, 9.053, 12.059], [0.012, 2.103, 7.76], [10.366, 7.19, 9.549], [4.516, 6.73, 7.206], [3.172, 1.799, 5.886], [5.078, 5.465, 5.141], [3.427, 1.845, 7.497], [1.219, 5.02, 11.28], [10.115, 3.657, 9.69], [3.462, 0.288, 5.33], [4.916, 3.97, 7.453], [5.567, 0.674, 13.389], [6.285, 0.574, 10.857], [9.313, 2.744, 8.628], [1.978, 6.108, 12.191], [0.502, 9.185, 8.068], [0.059, 0.785, 19.341], [4.328, 4.265, 23.1], [1.851, 2.51, 24.858], [4.66, 6.015, 24.912], [9.91, 2.508, 24.912], [1.852, 6.012, 24.859], [5.655, 2.488, 20.987], [9.438, 6.018, 19.628], [3.218, 9.512, 23.385], [7.1, 9.514, 24.856], [5.805, 7.761, 24.486], [0.554, 4.257, 24.487], [4.328, 0.763, 23.101], [1.8, 7.763, 22.899], [0.553, 7.758, 24.486], [5.327, 7.789, 19.135], [8.065, 0.715, 19.282], [0.556, 0.758, 24.488], [8.468, 9.511, 23.385], [0.733, 5.926, 17.347], [5.632, 9.483, 20.979], [9.58, 0.759, 23.1], [4.182, 2.417, 19.541], [7.05, 7.758, 22.899], [2.834, 0.765, 19.378], [1.851, 9.51, 24.858], [0.394, 9.511, 21.048], [7.102, 6.014, 24.859], [2.593, 4.204, 19.098], [2.922, 9.51, 21.26], [6.712, 4.261, 20.742], [8.017, 4.327, 19.219], [5.172, 4.252, 19.246], [1.493, 7.773, 20.781], [1.427, 4.233, 20.839], [3.217, 6.014, 23.385], [5.803, 0.761, 24.487], [4.66, 9.511, 24.912], [7.098, 2.51, 24.857], [4.088, 9.529, 19.558], [9.453, 9.534, 19.549], [9.911, 6.009, 24.91], [1.8, 4.261, 22.902], [2.845, 7.806, 19.318], [8.467, 2.508, 23.386], [8.468, 6.009, 23.385], [4.658, 2.515, 24.913], [8.189, 9.474, 21.216], [2.934, 2.614, 21.196], [0.043, 7.763, 19.296], [9.578, 4.257, 23.101], [8.166, 2.527, 21.215], [3.218, 2.514, 23.385], [7.05, 0.76, 22.901], [0.363, 2.51, 21.098], [5.803, 4.262, 24.488], [9.388, 2.478, 19.561], [7.048, 4.263, 22.902], [8.209, 6.027, 21.236], [1.8, 0.764, 22.9], [9.579, 7.76, 23.098], [6.778, 7.776, 20.732], [8.09, 7.729, 19.191], [2.945, 5.938, 21.16], [6.75, 0.73, 20.764], [5.676, 6.046, 20.946], [4.329, 7.763, 23.098], [9.91, 9.509, 24.912], [1.471, 0.768, 20.821], [0.388, 6.008, 21.076], [4.174, 6.124, 19.494], [5.336, 0.736, 19.212], [9.349, 2.306, 17.343], [7.597, 0.657, 15.292], [3.622, 5.853, 17.359], [6.741, 3.67, 16.604], [2.113, 4.722, 17.277], [10.158, 7.569, 15.308], [3.825, 7.863, 14.904], [9.873, 0.871, 16.29], [6.724, 9.02, 16.934], [10.487, 4.229, 19.331], [2.168, 9.53, 13.266], [3.767, 9.802, 17.327], [3.914, 2.319, 17.336], [1.349, 1.101, 16.862], [3.187, 0.837, 16.421], [3.534, 3.948, 14.051], [4.995, 4.919, 14.42], [0.957, 7.287, 12.535]]}, "structure_after_r2SCAN": {"cell_angstrom": [10.5, 10.5, 30.0], "elements": "Si Si O O O O Si Si O Si Si Si O O Si O O O O O Si Si Si O Si Si O O Si Si O Si O O O O O Si Si O O O O O O O O O O O Si O Si O O O Si O O O Si O O O O O O O O Si Si O O O O O O O O Hf Hf O Hf Hf O O Hf O O Hf Hf O O O Hf O O O O O O O Hf O O Hf Hf Hf Hf O O Hf Hf O O O Hf Hf O O O O O O Hf O O Hf Hf O O O O Hf O O Hf O O O Hf O Hf O O O O Cs Te Cs Cs Te Cs O O O O O Te Te O O", "tags": "010100010111011111010101011000001110111100011011101101011010000110011010122222112222222112211212121211111112222112212221112122121212211111221111111111111111111111", "positions_angstrom": [[0.085, 1.847, 6.158], [1.075, 8.192, 9.218], [5.733, 1.923, 8.821], [1.491, 2.442, 11.23], [9.48, 2.924, 5.527], [9.494, 8.159, 6.098], [8.336, 3.964, 6.154], [1.163, 8.898, 12.218], [6.788, 7.422, 5.869], [3.114, 2.459, 11.108], [6.892, 1.737, 9.936], [5.057, 0.162, 11.783], [6.843, 3.628, 5.58], [3.335, 6.728, 11.548], [4.66, 7.595, 11.152], [3.779, 3.429, 12.248], [5.881, 6.697, 11.708], [10.103, 9.359, 12.418], [8.656, 5.58, 6.05], [8.165, 7.482, 12.769], [0.212, 9.227, 6.45], [0.363, 3.624, 11.095], [4.4, 2.756, 8.426], [9.651, 3.405, 12.153], [8.275, 7.118, 6.53], [8.756, 7.335, 9.623], [1.47, 8.971, 10.58], [4.267, 8.167, 5.087], [3.259, 9.254, 5.837], [3.869, 7.798, 8.206], [1.657, 8.867, 5.726], [5.261, 3.991, 5.84], [7.66, 2.248, 13.338], [8.157, 6.105, 10.5], [2.317, 5.329, 13.625], [4.216, 2.88, 5.216], [4.764, 9.064, 11.838], [7.088, 0.767, 13.752], [7.421, 6.276, 11.939], [3.57, 3.189, 9.731], [1.594, 2.156, 5.609], [10.28, 0.24, 5.962], [2.362, 7.375, 8.633], [4.752, 7.849, 9.558], [9.282, 9.748, 17.274], [8.092, 7.309, 8.15], [8.369, 1.552, 9.262], [3.758, 0.987, 11.247], [7.153, 3.03, 10.911], [3.715, 9.208, 7.408], [8.011, 3.379, 12.258], [8.391, 8.693, 10.484], [5.203, 6.975, 5.766], [7.561, 4.873, 12.73], [8.313, 3.641, 7.735], [7.732, 10.072, 12.828], [8.595, 8.939, 12.101], [0.012, 2.103, 7.76], [10.362, 7.148, 9.515], [4.516, 6.73, 7.206], [3.172, 1.799, 5.886], [5.078, 5.465, 5.141], [3.427, 1.845, 7.497], [1.223, 4.989, 11.26], [10.104, 3.659, 9.684], [3.462, 0.288, 5.33], [4.916, 3.97, 7.453], [5.496, 0.698, 13.264], [6.317, 0.479, 10.782], [9.313, 2.744, 8.628], [1.99, 6.066, 12.179], [0.502, 9.185, 8.068], [-0.262, 0.704, 19.319], [3.957, 4.183, 23.078], [1.48, 2.428, 24.836], [4.289, 5.933, 24.89], [9.539, 2.426, 24.891], [1.48, 5.93, 24.837], [5.298, 2.4, 20.972], [9.092, 5.933, 19.637], [2.846, 9.43, 23.363], [6.729, 9.431, 24.835], [5.434, 7.679, 24.465], [0.182, 4.175, 24.466], [3.956, 0.681, 23.079], [1.429, 7.68, 22.878], [0.182, 7.676, 24.465], [5.002, 7.707, 19.096], [7.742, 0.638, 19.25], [0.185, 0.676, 24.466], [8.097, 9.429, 23.363], [0.404, 5.724, 17.238], [5.278, 9.4, 20.958], [9.209, 0.677, 23.078], [3.848, 2.326, 19.535], [6.679, 7.676, 22.878], [2.509, 0.678, 19.337], [1.48, 9.428, 24.836], [0.046, 9.422, 21.023], [6.731, 5.932, 24.838], [2.245, 4.076, 19.043], [2.566, 9.433, 21.227], [6.355, 4.178, 20.727], [7.678, 4.238, 19.211], [4.83, 4.166, 19.224], [1.15, 7.685, 20.756], [1.082, 4.153, 20.818], [2.845, 5.932, 23.364], [5.432, 0.679, 24.466], [4.288, 9.429, 24.89], [6.727, 2.428, 24.835], [3.755, 9.444, 19.547], [9.13, 9.448, 19.546], [9.54, 5.927, 24.888], [1.429, 4.179, 22.88], [2.515, 7.723, 19.296], [8.096, 2.426, 23.364], [8.096, 5.927, 23.363], [4.286, 2.432, 24.891], [7.834, 9.395, 21.183], [2.576, 2.525, 21.167], [-0.278, 7.666, 19.253], [9.207, 4.175, 23.079], [7.804, 2.442, 21.189], [2.846, 2.431, 23.363], [6.679, 0.678, 22.879], [0.013, 2.426, 21.08], [5.431, 4.18, 24.467], [9.063, 2.399, 19.571], [6.676, 4.181, 22.88], [7.836, 5.946, 21.211], [1.429, 0.681, 22.878], [9.207, 7.678, 23.076], [6.43, 7.694, 20.713], [7.759, 7.648, 19.172], [2.585, 5.838, 21.109], [6.415, 0.649, 20.74], [5.311, 5.971, 20.919], [3.958, 7.681, 23.077], [9.539, 9.427, 24.89], [1.143, 0.684, 20.797], [0.03, 5.93, 21.071], [3.841, 6.05, 19.468], [5.014, 0.652, 19.182], [9.116, 2.249, 17.344], [7.341, 0.592, 15.295], [3.271, 5.752, 17.309], [6.462, 3.429, 16.689], [1.813, 4.569, 17.22], [10.13, 7.606, 15.405], [3.694, 7.753, 14.953], [9.639, 0.81, 16.321], [6.455, 8.994, 16.964], [10.156, 4.16, 19.317], [2.15, 9.55, 13.224], [3.452, 9.698, 17.288], [3.623, 2.219, 17.301], [1.09, 1.01, 16.856], [2.914, 0.743, 16.4], [3.464, 3.838, 14.083], [4.945, 4.768, 14.43], [0.989, 7.257, 12.539]]}, "run_times": ["melt and quench of 2 cells with the learned potential PET-MAD, 64 runs (162 atoms): 2,031 to 5,428 s each on 4 vCPUs (AMD EPYC, Intel Xeon).", "r²SCAN relaxation, 127 runs (162 atoms): 138 to 1,164 s each on 16 vCPUs (AMD EPYC, Intel Xeon).", "HSE06 single point, 4 runs (162 atoms): 661 to 1,314 s each on 16 vCPUs (AMD EPYC, Intel Xeon)."]}